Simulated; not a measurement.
{"pair": "V–Fe", "atomic_numbers": [23, 26], "series": ["Short-range repulsion between V and another atom", "Short-range repulsion between Fe and another atom"], "about": "The energy of two neutral atoms as they're pushed together, over that of the separate atoms in the same method. It sets how an ion scatters and slows in plasma etching, sputtering and implantation. Each value is that of the lowest electronic state found with the nuclei at rest. A real collision can be too fast to stay in that state, and can eject electrons, and in a solid the neighbours change the last few eV.", "method": "All-electron calculations in PySCF, spin-unrestricted, with scalar relativity (spin-free X2C), Gaussian nuclei, density fitting and no spin–orbit coupling. The basis is Dyall's uncontracted all-electron triple-zeta one, to which we added even-tempered diffuse functions, and d and f functions in its gaps. It has no counterpoise correction. Of the functionals, r²SCAN is the main one, and only ωB97M-V has a term for dispersion.", "search": "At each distance r²SCAN searched the spins and the numbers of filled σ, π, δ and φ orbitals, in the like double-zeta basis, with real orbitals and the symmetry C2v. It moved one electron at a time, tried the neighbouring distances' configurations and orbitals, and tried opposite spins on the two atoms. The other methods ranked up to twelve of its configurations within 2 eV of its lowest, in that basis. Its own lowest few and each of theirs were then run in the triple-zeta basis, where each method gives its lowest. They all start from r²SCAN's orbitals, so they can miss a state that it puts higher or lacks, as where Hartree–Fock would part the two spins further, or slide into another of the same symmetry. No solution's stability was tested, so one may be a saddle point, and too high. For each free atom, up to eight within 2 eV were run in every method. A d-block atom was also run from every high-spin filling of its s and d orbitals, and of their hybrids. Under about 100 eV, Hartree–Fock then made a like search of its own for the pair, and gives the lower of its two results. MP2 and CCSD(T) weren't run on that search's states.", "correlated_methods": "CCSD(T) is unrestricted MP2 in the triple-zeta basis, plus the difference between CCSD(T) and MP2 in the double-zeta one, without its highest empty orbitals. For the pair it's the lowest over the configurations that are lowest in r²SCAN, ωB97M-V or MP2. A run with an amplitude over 0.6 has broken down, and isn't counted, for the pair or for an atom. CCSD(T) also needs the same Hartree–Fock determinant in both bases. So under 100 eV it isn't given where a jump in the difference between their MP2 correlation energies suggests otherwise, as at about 0.2% of points. MP2 and CCSD(T) correlate the outer 29 of the 49 electrons, and are given only at distances where a gap still lies between those and the rest. In MP2 tests of four heavy pairs that freeze shallow shells, that raised the repulsion by up to 4% at 20 to 110 eV, and by up to 16% at a few eV.", "formulas": "ZBL, Kr–C and Molière aren't calculations of this pair. They're the general screened Coulomb formulas that simulators of sputtering and implantation use, with the last two on Firsov's screening length, as in SDTrimSP's manual (Mutzke et al., report IPP 2019-02).", "numerical_checks": "A sample of 89 pairs was searched again, about twice as widely. Atoms with open d shells are the hardest to search, and there is one such atom in 39 of those pairs, and two in 14. Of the sample's 1845 distances, the second search was over 0.05 eV lower at 5 (at worst by 0.08 eV, for Mg–La at 2.2 Å, or 4% of its energy of 2.11 eV), and the first at 4 (at worst by 0.12 eV, for Br–Zr at 2 Å, or 7.1% of its energy of -1.67 eV). At 24 test geometries of 12 pairs, a much finer grid, exact integrals on the same density, and dropping fewer nearly dependent functions each moved r²SCAN's repulsion by at most 0.004 eV, and at most 0.7%.", "lab_check": "This sort of pair hasn't been checked against measurements, which we have only for pairs of noble gases. Pairs of noble gases missed our check against 26 curves of 14 pairs, which were fitted to the scattering of fast beams between 1954 and 1974, and mostly come from one review (Leonas, Sov. Phys. Usp. 15, 266 (1973)). At the middles of those curves, from 0.4 to 78 eV, r²SCAN's closest approach is off by a mean 5.4% (the mark was 5%, the signed mean is +3.7% and the worst 13%), CCSD(T)'s by 5.4% and the ZBL formula's by 9.7%. In its changes between pairs, of a mean 0.61 Å, r²SCAN is off by 21% (the mark was a third), with the right sign in 219 of the 222 over 0.1 Å.", "doubts": ["CCSD(T) puts the free V atom's configuration that is lowest in r²SCAN 0.3 eV over another. So the two methods' curves end in unlike atoms, and r²SCAN's last few eV are less sure, as are the formulas' errors against them.", "Some of these results are doubtful; see the notes after them."], "free_atoms_in_r²SCAN": {"V": {"spin": 5, "highest_filled_level_eV": -2.8, "spin_in_other_methods": {"ωB97M-V": 3, "Hartree–Fock": 3, "CCSD(T)": 3}}, "Fe": {"spin": 4, "highest_filled_level_eV": -4.53}}, "energies_eV": [{"distance_Å": 0.2, "r²SCAN": 11050.8, "LDA": 11029.6, "PBE0": 11046.6, "ωB97M-V": 11051.9, "Hartree–Fock": 11061.6, "ZBL": 10857.4, "Kr–C": 10917.1, "Molière": 10584.7}, {"distance_Å": 0.25, "r²SCAN": 6736.4, "LDA": 6718.8, "PBE0": 6732.6, "ωB97M-V": 6736.4, "Hartree–Fock": 6743.3, "MP2": 6739.6, "CCSD(T)": 6740.6, "ZBL": 6715.0, "Kr–C": 6831.5, "Molière": 6754.5}, {"distance_Å": 0.3, "r²SCAN": 4307.3, "LDA": 4292.9, "PBE0": 4304.3, "ωB97M-V": 4307.5, "Hartree–Fock": 4311.7, "MP2": 4308.7, "CCSD(T)": 4309.5, "ZBL": 4394.3, "Kr–C": 4522.9, "Molière": 4601.9}, {"distance_Å": 0.35, "r²SCAN": 2896.0, "LDA": 2883.8, "PBE0": 2893.8, "ωB97M-V": 2896.5, "Hartree–Fock": 2900.0, "MP2": 2897.1, "CCSD(T)": 2898.0, "ZBL": 2998.5, "Kr–C": 3116.2, "Molière": 3282.3}, {"distance_Å": 0.4, "r²SCAN": 2042.0, "LDA": 2031.2, "PBE0": 2040.4, "ωB97M-V": 2042.8, "Hartree–Fock": 2046.9, "MP2": 2043.3, "CCSD(T)": 2044.3, "ZBL": 2114.2, "Kr–C": 2212.8, "Molière": 2419.3}, {"distance_Å": 0.45, "r²SCAN": 1487.6, "LDA": 1478.9, "PBE0": 1486.8, "ωB97M-V": 1488.8, "Hartree–Fock": 1494.0, "MP2": 1488.7, "CCSD(T)": 1490.4, "ZBL": 1530.6, "Kr–C": 1609.5, "Molière": 1826.6}, {"distance_Å": 0.5, "r²SCAN": 1061.0, "LDA": 1053.1, "PBE0": 1060.2, "ωB97M-V": 1061.9, "Hartree–Fock": 1067.8, "MP2": 1060.6, "CCSD(T)": 1062.9, "ZBL": 1132.3, "Kr–C": 1194.2, "Molière": 1404.0}, {"distance_Å": 0.6, "r²SCAN": 530.2, "LDA": 524.4, "PBE0": 529.7, "ωB97M-V": 530.9, "Hartree–Fock": 535.4, "MP2": 528.8, "CCSD(T)": 531.0, "ZBL": 652.3, "Kr–C": 689.7, "Molière": 861.5}, {"distance_Å": 0.7, "r²SCAN": 278.1, "LDA": 273.5, "PBE0": 278.0, "ωB97M-V": 279.0, "Hartree–Fock": 284.2, "MP2": 276.1, "CCSD(T)": 278.9, "ZBL": 395.9, "Kr–C": 418.9, "Molière": 547.3}, {"distance_Å": 0.8, "r²SCAN": 153.3, "LDA": 149.2, "PBE0": 153.5, "ωB97M-V": 154.3, "Hartree–Fock": 160.9, "MP2": 150.5, "CCSD(T)": 154.2, "ZBL": 249.7, "Kr–C": 264.5, "Molière": 355.8}, {"distance_Å": 0.9, "r²SCAN": 86.78, "LDA": 82.91, "PBE0": 87.33, "ωB97M-V": 88.0, "Hartree–Fock": 96.29, "MP2": 82.72, "CCSD(T)": 87.72, "ZBL": 162.2, "Kr–C": 172.0, "Molière": 235.3}, {"distance_Å": 1.0, "r²SCAN": 48.57, "LDA": 44.74, "PBE0": 49.45, "ωB97M-V": 49.99, "Hartree–Fock": 59.81, "MP2": 42.61, "CCSD(T)": 49.52, "ZBL": 108.0, "Kr–C": 114.5, "Molière": 157.6}, {"distance_Å": 1.1, "r²SCAN": 25.89, "LDA": 21.92, "PBE0": 27.09, "ωB97M-V": 27.52, "Hartree–Fock": 38.09, "MP2": 17.94, "CCSD(T)": 26.74, "ZBL": 73.35, "Kr–C": 77.58, "Molière": 106.6}, {"distance_Å": 1.2, "r²SCAN": 12.4, "LDA": 8.445, "PBE0": 13.72, "ωB97M-V": 14.18, "Hartree–Fock": 25.23, "MP2": 3.119, "CCSD(T)": 13.41, "ZBL": 50.71, "Kr–C": 53.32, "Molière": 72.76}, {"distance_Å": 1.3, "r²SCAN": 4.889, "LDA": 0.986, "PBE0": 6.338, "ωB97M-V": 6.783, "Hartree–Fock": 17.46, "MP2": 3.384, "CCSD(T)": 6.264, "ZBL": 35.63, "Kr–C": 37.06, "Molière": 49.99}, {"distance_Å": 1.4, "r²SCAN": 0.994, "LDA": -2.832, "PBE0": 2.617, "ωB97M-V": 3.072, "Hartree–Fock": 12.7, "MP2": -5.741, "CCSD(T)": 2.259, "ZBL": 25.39, "Kr–C": 25.99, "Molière": 34.56}, {"distance_Å": 1.5, "r²SCAN": -0.783, "LDA": -4.543, "PBE0": 0.886, "ωB97M-V": 1.394, "Hartree–Fock": 9.583, "MP2": -4.982, "CCSD(T)": 0.215, "ZBL": 18.34, "Kr–C": 18.35, "Molière": 24.01}, {"distance_Å": 1.6, "r²SCAN": -1.51, "LDA": -5.095, "PBE0": -0.023, "ωB97M-V": 0.488, "Hartree–Fock": 7.381, "MP2": -7.406, "CCSD(T)": -0.708, "ZBL": 13.42, "Kr–C": 13.04, "Molière": 16.76}], "closest_approach": {"about": "The turning point of a head-on collision with that energy in the centre-of-mass frame, by interpolating each method's energies.", "values": [{"energy_eV": 1, "distance_Å": {"r²SCAN": 1.4, "LDA": 1.3, "PBE0": 1.492, "ωB97M-V": 1.535, "MP2": 1.328, "CCSD(T)": 1.452, "ZBL": 2.582, "Kr–C": 2.389, "Molière": 2.416}, "formulas'_errors_in_%_of_r²SCAN's_distance": {"ZBL": 84.4, "Kr–C": 70.7, "Molière": 72.6}, "of_the_methods_but_Hartree–Fock": {"spread_in_%_of_r²SCAN's_distance": 16.8, "against_ZBL": "all stop the atoms closer together"}}, {"energy_eV": 3, "distance_Å": {"r²SCAN": 1.34, "LDA": 1.266, "PBE0": 1.386, "ωB97M-V": 1.403, "MP2": 1.31, "CCSD(T)": 1.376, "ZBL": 2.134, "Kr–C": 2.045, "Molière": 2.092}, "formulas'_errors_in_%_of_r²SCAN's_distance": {"ZBL": 59.3, "Kr–C": 52.7, "Molière": 56.2}, "of_the_methods_but_Hartree–Fock": {"spread_in_%_of_r²SCAN's_distance": 10.2, "against_ZBL": "all stop the atoms closer together"}}, {"energy_eV": 10, "distance_Å": {"r²SCAN": 1.226, "LDA": 1.185, "PBE0": 1.243, "ωB97M-V": 1.248, "Hartree–Fock": 1.484, "MP2": 1.137, "CCSD(T)": 1.241, "ZBL": 1.697, "Kr–C": 1.679, "Molière": 1.745}, "formulas'_errors_in_%_of_r²SCAN's_distance": {"ZBL": 38.5, "Kr–C": 37.0, "Molière": 42.4}, "of_the_methods_but_Hartree–Fock": {"spread_in_%_of_r²SCAN's_distance": 9.1, "against_ZBL": "all stop the atoms closer together"}}, {"energy_eV": 30, "distance_Å": {"r²SCAN": 1.078, "LDA": 1.058, "PBE0": 1.084, "ωB97M-V": 1.086, "Hartree–Fock": 1.157, "MP2": 1.045, "CCSD(T)": 1.082, "ZBL": 1.35, "Kr–C": 1.359, "Molière": 1.439}, "formulas'_errors_in_%_of_r²SCAN's_distance": {"ZBL": 25.3, "Kr–C": 26.1, "Molière": 33.5}, "of_the_methods_but_Hartree–Fock": {"spread_in_%_of_r²SCAN's_distance": 3.8, "against_ZBL": "all stop the atoms closer together"}}, {"energy_eV": 100, "distance_Å": {"r²SCAN": 0.875, "LDA": 0.868, "PBE0": 0.876, "ωB97M-V": 0.877, "Hartree–Fock": 0.892, "MP2": 0.869, "CCSD(T)": 0.877, "ZBL": 1.019, "Kr–C": 1.034, "Molière": 1.117}, "formulas'_errors_in_%_of_r²SCAN's_distance": {"ZBL": 16.5, "Kr–C": 18.2, "Molière": 27.6}, "of_the_methods_but_Hartree–Fock": {"spread_in_%_of_r²SCAN's_distance": 1.0, "against_ZBL": "all stop the atoms closer together"}}, {"energy_eV": 300, "distance_Å": {"r²SCAN": 0.688, "LDA": 0.685, "PBE0": 0.688, "ωB97M-V": 0.688, "Hartree–Fock": 0.691, "MP2": 0.687, "CCSD(T)": 0.688, "ZBL": 0.759, "Kr–C": 0.772, "Molière": 0.841}, "formulas'_errors_in_%_of_r²SCAN's_distance": {"ZBL": 10.4, "Kr–C": 12.2, "Molière": 22.2}, "of_the_methods_but_Hartree–Fock": {"spread_in_%_of_r²SCAN's_distance": 0.4, "against_ZBL": "all stop the atoms closer together"}}, {"energy_eV": 1000, "distance_Å": {"r²SCAN": 0.509, "LDA": 0.507, "PBE0": 0.508, "ωB97M-V": 0.509, "Hartree–Fock": 0.509, "MP2": 0.508, "CCSD(T)": 0.509, "ZBL": 0.522, "Kr–C": 0.531, "Molière": 0.569}, "formulas'_errors_in_%_of_r²SCAN's_distance": {"ZBL": 2.6, "Kr–C": 4.5, "Molière": 11.8}, "of_the_methods_but_Hartree–Fock": {"spread_in_%_of_r²SCAN's_distance": 0.3, "against_ZBL": "all stop the atoms closer together"}}, {"energy_eV": 3000, "distance_Å": {"r²SCAN": 0.3453, "LDA": 0.3447, "PBE0": 0.3452, "ωB97M-V": 0.3453, "Hartree–Fock": 0.3455, "MP2": 0.3453, "CCSD(T)": 0.3454, "ZBL": 0.3499, "Kr–C": 0.3554, "Molière": 0.3643}, "formulas'_errors_in_%_of_r²SCAN's_distance": {"ZBL": 1.3, "Kr–C": 2.9, "Molière": 5.5}, "of_the_methods_but_Hartree–Fock": {"spread_in_%_of_r²SCAN's_distance": 0.2, "against_ZBL": "all stop the atoms closer together"}}]}, "momentum_transfer_cross_section": {"about": "The classical scattering integral of 1 − cos θ over the impact area, at that energy in the centre-of-mass frame, by our own quadrature. A calculated curve counts only where it's positive, so the pair's attraction is left out. The nuclear stopping is the energy that the moving atom loses to one at rest, integrated over the impact area, and so is that area times half its loss in a head-on collision. It's for the elements' mean masses, and leaves out electronic stopping.", "values": [{"energy_eV": 100, "area_Å²": {"r²SCAN": 2.78, "LDA": 2.74, "PBE0": 2.78, "ωB97M-V": 2.79, "MP2": 2.72, "CCSD(T)": 2.79, "ZBL": 3.89, "Kr–C": 4.0, "Molière": 4.6}, "formulas'_errors_in_%_of_r²SCAN's_area": {"ZBL": 39.8, "Kr–C": 43.7, "Molière": 65.3}, "nuclear_stopping": {"V on Fe": {"energy_in_the_laboratory_eV": 191, "eV_Å²": {"r²SCAN": 265.0, "ZBL": 371.0}}, "Fe on V": {"energy_in_the_laboratory_eV": 210, "eV_Å²": {"r²SCAN": 291.0, "ZBL": 407.0}}}}, {"energy_eV": 300, "area_Å²": {"r²SCAN": 1.77, "LDA": 1.75, "PBE0": 1.76, "ωB97M-V": 1.77, "MP2": 1.77, "CCSD(T)": 1.77, "ZBL": 2.23, "Kr–C": 2.3, "Molière": 2.73}, "formulas'_errors_in_%_of_r²SCAN's_area": {"ZBL": 26.2, "Kr–C": 30.5, "Molière": 54.4}, "nuclear_stopping": {"V on Fe": {"energy_in_the_laboratory_eV": 574, "eV_Å²": {"r²SCAN": 505.0, "ZBL": 638.0}}, "Fe on V": {"energy_in_the_laboratory_eV": 629, "eV_Å²": {"r²SCAN": 554.0, "ZBL": 699.0}}}}, {"energy_eV": 1000, "area_Å²": {"r²SCAN": 0.99, "LDA": 0.987, "PBE0": 0.989, "ωB97M-V": 0.99, "MP2": 0.992, "CCSD(T)": 0.99, "ZBL": 1.1, "Kr–C": 1.14, "Molière": 1.34}, "formulas'_errors_in_%_of_r²SCAN's_area": {"ZBL": 11.2, "Kr–C": 15.3, "Molière": 35.2}, "nuclear_stopping": {"V on Fe": {"energy_in_the_laboratory_eV": 1912, "eV_Å²": {"r²SCAN": 945.0, "ZBL": 1050.0}}, "Fe on V": {"energy_in_the_laboratory_eV": 2096, "eV_Å²": {"r²SCAN": 1040.0, "ZBL": 1150.0}}}}, {"energy_eV": 3000, "area_Å²": {"r²SCAN": 0.509, "LDA": 0.508, "PBE0": 0.509, "ωB97M-V": 0.509, "MP2": 0.51, "CCSD(T)": 0.51, "ZBL": 0.522, "Kr–C": 0.541, "Molière": 0.596}, "formulas'_errors_in_%_of_r²SCAN's_area": {"ZBL": 2.5, "Kr–C": 6.1, "Molière": 17.0}, "nuclear_stopping": {"V on Fe": {"energy_in_the_laboratory_eV": 5737, "eV_Å²": {"r²SCAN": 1460.0, "ZBL": 1490.0}}, "Fe on V": {"energy_in_the_laboratory_eV": 6289, "eV_Å²": {"r²SCAN": 1600.0, "ZBL": 1640.0}}}}]}, "electronic_states": {"about": "In r²SCAN. The screening is the energy as a share of the bare nuclei's repulsion. The spin is the excess of electrons with one spin over those with the other, or 2S. Where S² is well over S(S + 1), the determinant mixes several spin states, and its spin needn't be the true ground state's. Other methods' spins are given where their lowest configuration's differs. A dipole is positive if the second atom's end is. The next configuration's energy is over the lowest's, and is given only where one that was run lies within 1 eV. It has to differ in its numbers of σ, π, δ or φ electrons, or of doubly filled orbitals.", "values": [{"distance_Å": 0.2, "screening": 0.257, "electrons": "21 σ, 22 π, 6 δ", "spin": 5, "S²": 8.76, "highest_filled_level_eV": -4.4, "dipole_D": 1.41, "next_configuration_eV": 0.75, "starts_tried": 20}, {"distance_Å": 0.25, "screening": 0.196, "electrons": "21 σ, 24 π, 4 δ", "spin": 1, "S²": 0.76, "highest_filled_level_eV": -5.01, "dipole_D": 0.95, "starts_tried": 7}, {"distance_Å": 0.3, "screening": 0.15, "electrons": "21 σ, 24 π, 4 δ", "spin": 1, "S²": 0.76, "highest_filled_level_eV": -5.56, "dipole_D": 0.43, "starts_tried": 8}, {"distance_Å": 0.35, "screening": 0.118, "electrons": "21 σ, 24 π, 4 δ", "spin": 1, "S²": 0.76, "highest_filled_level_eV": -6.18, "dipole_D": 0.18, "starts_tried": 8}, {"distance_Å": 0.4, "screening": 0.0949, "electrons": "21 σ, 24 π, 4 δ", "spin": 1, "S²": 0.76, "highest_filled_level_eV": -5.72, "dipole_D": -0.29, "next_configuration_eV": 0.04, "starts_tried": 12}, {"distance_Å": 0.45, "screening": 0.0777, "electrons": "23 σ, 22 π, 4 δ", "spin": 3, "S²": 3.76, "highest_filled_level_eV": -4.34, "dipole_D": -1.95, "next_configuration_eV": 0.32, "starts_tried": 15}, {"distance_Å": 0.5, "screening": 0.0616, "electrons": "24 σ, 21 π, 4 δ", "spin": 1, "S²": 0.77, "highest_filled_level_eV": -4.09, "dipole_D": 0.03, "spin_in_other_methods": {"Hartree–Fock": 3}, "next_configuration_eV": 0.81, "starts_tried": 12}, {"distance_Å": 0.6, "screening": 0.0369, "electrons": "24 σ, 21 π, 4 δ", "spin": 1, "S²": 0.76, "highest_filled_level_eV": -3.01, "dipole_D": -0.84, "next_configuration_eV": 0.96, "starts_tried": 11}, {"distance_Å": 0.7, "screening": 0.0226, "electrons": "24 σ, 21 π, 4 δ", "spin": 1, "S²": 0.76, "highest_filled_level_eV": -2.96, "dipole_D": -1.65, "next_configuration_eV": 0.54, "starts_tried": 11}, {"distance_Å": 0.8, "screening": 0.0142, "electrons": "24 σ, 21 π, 4 δ", "spin": 1, "S²": 0.77, "highest_filled_level_eV": -3.09, "dipole_D": -1.94, "next_configuration_eV": 0.46, "starts_tried": 14}, {"distance_Å": 0.9, "screening": 0.00907, "electrons": "24 σ, 21 π, 4 δ", "spin": 1, "S²": 0.77, "highest_filled_level_eV": -3.24, "dipole_D": -1.98, "next_configuration_eV": 0.41, "starts_tried": 14}, {"distance_Å": 1.0, "screening": 0.00564, "electrons": "24 σ, 21 π, 4 δ", "spin": 1, "S²": 0.77, "highest_filled_level_eV": -3.31, "dipole_D": -1.89, "next_configuration_eV": 0.28, "starts_tried": 20}, {"distance_Å": 1.1, "screening": 0.00331, "electrons": "25 σ, 20 π, 4 δ", "spin": 1, "S²": 0.76, "highest_filled_level_eV": -3.03, "dipole_D": -0.94, "next_configuration_eV": 0.03, "starts_tried": 21}, {"distance_Å": 1.2, "screening": 0.00173, "electrons": "24 σ, 20 π, 5 δ", "spin": 1, "S²": 0.76, "highest_filled_level_eV": -2.89, "dipole_D": -1.21, "next_configuration_eV": 0.37, "starts_tried": 38}, {"distance_Å": 1.3, "screening": 0.000738, "electrons": "24 σ, 20 π, 5 δ", "spin": 1, "S²": 0.77, "highest_filled_level_eV": -2.77, "dipole_D": -1.32, "starts_tried": 34}, {"distance_Å": 1.4, "screening": 0.000162, "electrons": "24 σ, 20 π, 5 δ", "spin": 1, "S²": 0.9, "highest_filled_level_eV": -2.61, "dipole_D": -1.21, "next_configuration_eV": 0.73, "starts_tried": 25}, {"distance_Å": 1.5, "screening": -0.000136, "electrons": "24 σ, 20 π, 5 δ", "spin": 1, "S²": 0.98, "highest_filled_level_eV": -2.78, "dipole_D": -1.23, "spin_in_other_methods": {"MP2": 3}, "starts_tried": 26}, {"distance_Å": 1.6, "screening": -0.000281, "electrons": "24 σ, 20 π, 5 δ", "spin": 1, "S²": 1.59, "highest_filled_level_eV": -2.73, "dipole_D": -1.37, "spin_in_other_methods": {"MP2": 3}, "next_configuration_eV": 0.67, "starts_tried": 32}]}, "convergence_with_the_basis": [{"distance_Å": 0.35, "r²SCAN_eV": {"double_zeta": 2945.3, "triple_zeta": 2896.0, "quadruple_zeta": 2894.3}, "triple_over_quadruple_in_%": 0.1}, {"distance_Å": 0.7, "r²SCAN_eV": {"double_zeta": 286.6, "triple_zeta": 278.1, "quadruple_zeta": 277.5}, "triple_over_quadruple_in_%": 0.2}, {"distance_Å": 1.1, "r²SCAN_eV": {"double_zeta": 26.64, "triple_zeta": 25.89, "quadruple_zeta": 25.83}, "triple_over_quadruple_in_%": 0.2}, {"distance_Å": 1.3, "r²SCAN_eV": {"double_zeta": 5.04, "triple_zeta": 4.889, "quadruple_zeta": 4.881}, "triple_over_quadruple_in_%": 0.2}], "against_VASP": {"about": "How close VASP's PAW files can come. These are other runs than those above: r²SCAN without spin and with Fermi smearing of 0.3 eV, for the pair and its atoms, so that both codes treat spin and occupations alike. The values are free energies. VASP had its PBE-made files, a cubic box of 11 Å and the stated cutoff. Its error is against PySCF with all electrons, and includes those of its frozen cores, its overlapping spheres, its cutoff and its box, and that of PySCF's basis. The box's reached 3.5% in tests with Cs, at 3 eV. VASP's error is given as a percentage only where the all-electron repulsion is over 3 eV. A null is a run that didn't converge or finish, as VASP's may not where its spheres overlap far.", "values": [{"distance_Å": 0.8, "all_electrons_eV": 147.7, "VASP_eV": {"V and Fe at 400 eV": 75.57, "V_pv and Fe_pv at 400 eV": 262.1, "V_sv_GW and Fe_sv_GW at 900 eV": 256.8}, "error_in_%": {"V and Fe at 400 eV": -48.8, "V_pv and Fe_pv at 400 eV": 77.4, "V_sv_GW and Fe_sv_GW at 900 eV": 73.8}}, {"distance_Å": 0.9, "all_electrons_eV": 81.22, "VASP_eV": {"V and Fe at 400 eV": 39.86, "V_pv and Fe_pv at 400 eV": 147.8, "V_sv_GW and Fe_sv_GW at 900 eV": 130.4}, "error_in_%": {"V and Fe at 400 eV": -50.9, "V_pv and Fe_pv at 400 eV": 82.0, "V_sv_GW and Fe_sv_GW at 900 eV": 60.6}}, {"distance_Å": 1.0, "all_electrons_eV": 42.92, "VASP_eV": {"V and Fe at 400 eV": 18.73, "V_pv and Fe_pv at 400 eV": 78.41, "V_sv_GW and Fe_sv_GW at 900 eV": 62.85}, "error_in_%": {"V and Fe at 400 eV": -56.4, "V_pv and Fe_pv at 400 eV": 82.7, "V_sv_GW and Fe_sv_GW at 900 eV": 46.4}}, {"distance_Å": 1.1, "all_electrons_eV": 20.04, "VASP_eV": {"V and Fe at 400 eV": 6.866, "V_pv and Fe_pv at 400 eV": 39.21, "V_sv_GW and Fe_sv_GW at 900 eV": 27.57}, "error_in_%": {"V and Fe at 400 eV": -65.7, "V_pv and Fe_pv at 400 eV": 95.6, "V_sv_GW and Fe_sv_GW at 900 eV": 37.6}}, {"distance_Å": 1.2, "all_electrons_eV": 6.673, "VASP_eV": {"V and Fe at 400 eV": 0.312, "V_pv and Fe_pv at 400 eV": 17.58, "V_sv_GW and Fe_sv_GW at 900 eV": 9.346}, "error_in_%": {"V and Fe at 400 eV": -95.3, "V_pv and Fe_pv at 400 eV": 163.5, "V_sv_GW and Fe_sv_GW at 900 eV": 40.1}}, {"distance_Å": 1.3, "all_electrons_eV": -0.729, "VASP_eV": {"V and Fe at 400 eV": -3.291, "V_pv and Fe_pv at 400 eV": 5.676, "V_sv_GW and Fe_sv_GW at 900 eV": 0.15}}, {"distance_Å": 1.4, "all_electrons_eV": -4.517, "VASP_eV": {"V and Fe at 400 eV": -5.27, "V_pv and Fe_pv at 400 eV": -0.747, "V_sv_GW and Fe_sv_GW at 900 eV": -4.238}}, {"distance_Å": 1.5, "all_electrons_eV": -6.216, "VASP_eV": {"V and Fe at 400 eV": -6.306, "V_pv and Fe_pv at 400 eV": -4.047, "V_sv_GW and Fe_sv_GW at 900 eV": -6.114}}, {"distance_Å": 1.6, "all_electrons_eV": -6.759, "VASP_eV": {"V and Fe at 400 eV": -6.705, "V_pv and Fe_pv at 400 eV": -5.572, "V_sv_GW and Fe_sv_GW at 900 eV": -6.704}}, {"distance_Å": 1.8, "all_electrons_eV": -6.313, "VASP_eV": {"V and Fe at 400 eV": -6.339, "V_pv and Fe_pv at 400 eV": -6.001, "V_sv_GW and Fe_sv_GW at 900 eV": -6.284}}, {"distance_Å": 2.0, "all_electrons_eV": -5.266, "VASP_eV": {"V and Fe at 400 eV": -5.327, "V_pv and Fe_pv at 400 eV": -5.17, "V_sv_GW and Fe_sv_GW at 900 eV": -5.25}}, {"distance_Å": 2.2, "all_electrons_eV": -4.229, "VASP_eV": {"V and Fe at 400 eV": -4.261, "V_pv and Fe_pv at 400 eV": -4.189, "V_sv_GW and Fe_sv_GW at 900 eV": -4.219}}]}, "notes_on_the_results": {"doubts": ["At 1.3, 1.4, 1.5, 1.6 Å a coupled-cluster amplitude is over 0.25, so one determinant describes the pair poorly, and MP2 and CCSD(T) are less sure there.", "At 1, 1.1, 1.2, 1.3, 1.4, 1.5, 1.6 Å MP2 is over 1.5 eV and over 10% from CCSD(T), so its second order isn't enough there."]}, "run_times": ["a free atom's levels in PySCF, in r²SCAN and then Hartree–Fock, to choose its frozen core, 2 runs (1 atoms): 5 to 9 s each on 16 vCPUs (AMD EPYC).", "all-electron runs of a free atom in PySCF: a search of its configurations in r²SCAN, and then LDA, PBE0, ωB97M-V, Hartree–Fock, MP2 and CCSD(T), 2 runs (1 atoms): 110 to 179 s each on 16 vCPUs (AMD EPYC, Intel Xeon).", "all-electron runs of the pair at each distance in PySCF: a search of its configurations in r²SCAN, and then LDA, PBE0, ωB97M-V, Hartree–Fock, MP2 and CCSD(T) (2 atoms): 6,283 s on 32 vCPUs (AMD EPYC).", "a search of the pair's configurations, in all-electron Hartree–Fock in PySCF (2 atoms): 1,988 s on 16 vCPUs (AMD EPYC).", "all-electron runs of a free atom in PySCF, from each high-spin filling of its s and d orbitals: r²SCAN, LDA, PBE0, ωB97M-V, Hartree–Fock, MP2 and CCSD(T), 2 runs (1 atoms): 87 to 98 s each on 16 vCPUs (AMD EPYC, Intel Xeon).", "all-electron r²SCAN single points without spin in PySCF, of the pair and its atoms (2 atoms): 186 s on 16 vCPUs (AMD EPYC)."]}